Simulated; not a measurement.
{"formula": "Fe4CoIrSi2", "space_group": "P-4m2", "property": "relaxed structure and formation energy", "method": {"name": "r²SCAN", "program": "dft", "known_error": "On magnetic metals in our tests, it missed measured formation enthalpies by 0.08 eV per atom and volumes by 2% on average. Its competing phases and elements may have used any of our builds. Put on one zero, their energies agreed within 0.13 meV per atom in nine of ten, but about one magnetic run in fifty ended in another state."}, "notes": ["A learned potential took the relaxation's first steps, and DFT finished it. No distortion of lower symmetry was looked for, except any that an order of spins or orbitals brings, so the crystal may be unstable against one.", "The values with spin–orbit coupling rest on a further run, with no atom moved and the spins started along c. All the others leave it out.", "The hull is built from a list of measured and predicted phases of these elements, in the same method. Most of those were relaxed by a learned potential and then loosely by DFT, which in a few left the potential's cell as it was.", "In our tests the cohesive energies of 22 transition metals missed by 0.4 eV per atom on average, and a compound carries its elements' errors in proportion.", "The states at the Fermi level are averaged over about 0.1 eV.", "A label such as Fe1 counts that element's sites, in the structure's order.", "Our list of phases has no other structure of this formula, so none was compared.", "r²SCAN puts the magnetic metals Cr, Fe and Co too low in energy beside many of their compounds, so one that has been made can seem unstable, most of all where that element is among its competing phases. In our tests, the formation energies of CoSb, Co₂P, Zr₂Co, HfCo₂, FeGe, FeSi and Cr₃Si lay about 0.1 to 0.2 eV per atom above measured ones, but those of Pt's alloys with Cr or Fe (CrPt₃, FePt, FePt₃ and Fe₃Pt) lay about as far below.", "r²SCAN can give a metal moments that are too large, or that the real one lacks, and can choose the wrong order."], "values": {"formation_energy_eV_per_atom": -0.342, "energy_above_hull_meV_per_atom": 22, "cohesive_energy_eV_per_atom": 5.32, "band_gap_eV": 0.0, "states_at_fermi_level_per_eV_per_atom": 0.4, "unenhanced_sommerfeld_coefficient_mJ_per_K2_per_mol_of_atoms": 0.95, "density_g_per_cm3": 9.58, "volume_Å3_per_atom": 11.5, "magnetic_order": "ferromagnetic", "kind_of_order_is_decided_in_this_method": true, "net_moment_μB_per_formula_unit": 10.46, "formation_energy_with_spin_orbit_eV_per_atom": -0.339, "band_gap_with_spin_orbit_eV": 0.0, "states_at_fermi_level_with_spin_orbit_per_eV_per_atom": 0.35, "dimensions_of_bonding": 3, "is_polar": false, "nearest_neighbours_Å": {"Fe–Co": 2.41, "Fe–Fe": 2.41, "Fe–Si": 2.43, "Ir–Si": 2.49}, "neighbours": {"Fe1": "4 Fe at 2.41 Å, 4 Si at 2.43 Å, 4 Co at 2.83 Å and 2 Ir at 2.88 Å", "Fe2": "4 Si at 2.49 Å, 4 Fe at 2.52 Å, 4 Ir at 2.83 Å and 2 Co at 2.88 Å", "Fe3": "4 Fe (2 at 2.41 and 2 at 2.52 Å), 2 Co at 2.41 Å, 2 Ir at 2.52 Å and 5 Si (1 at 2.73 and 4 at 2.83 Å)", "Co": "10 Fe (4 at 2.41, 4 at 2.83 and 2 at 2.88 Å) and 4 Si at 2.43 Å", "Ir": "4 Si at 2.49 Å and 10 Fe (4 at 2.52, 4 at 2.83 and 2 at 2.88 Å)", "Si": "9 Fe at 2.43 to 2.83 Å, 2 Co at 2.43 Å and 2 Ir at 2.49 Å"}, "shortest_distances_of_other_pairs_Å": {"Si–Si": 3.96, "Co–Co": 4.0, "Ir–Ir": 4.0}, "lowest_mixture_of_other_formulas": [{"formula": "Fe2IrSi", "space_group": "P4/nmm", "share_of_atoms": 0.5, "formation_energy_eV_per_atom": -0.399, "structure_is_from": "our own calculations"}, {"formula": "Fe3Co3Si2", "space_group": "R3m", "share_of_atoms": 0.333, "formation_energy_eV_per_atom": -0.383, "structure_is_from": "the Materials Project"}, {"formula": "Fe3Si", "space_group": "Pm-3n", "share_of_atoms": 0.167, "formation_energy_eV_per_atom": -0.217, "structure_is_from": "our own calculations"}], "energy_above_that_mixture_meV_per_atom": 22}, "structure": {"cell": {"a": 3.998, "c": 5.754}, "sites": [["Fe", "1a", 0, 0, 0], ["Fe", "1c", 0.5, 0.5, 0.5], ["Fe", "2g", 0, 0.5, 0.2339], ["Co", "1b", 0.5, 0.5, 0], ["Ir", "1d", 0, 0, 0.5], ["Si", "2g", 0, 0.5, 0.759]], "relaxed_in": "r²SCAN", "before_relaxation": {"source": "a calculated one from the Open Quantum Materials Database", "space_group": "P-4m2", "cell": {"a": 4.025, "c": 5.707}, "sites": [["Fe", "1a", 0, 0, 0], ["Fe", "1c", 0.5, 0.5, 0.5], ["Fe", "2g", 0, 0.5, 0.2341], ["Co", "1b", 0.5, 0.5, 0], ["Ir", "1d", 0, 0, 0.5], ["Si", "2g", 0, 0.5, 0.7583]]}}, "notes_on_the_results": {"notes": ["The formation energy is relative to ferromagnetic bcc Fe, ferromagnetic fcc Co (lower in r²SCAN than its usual form), fcc Ir and diamond Si.", "The Fe₃Si in the mixture lies 15 meV per atom below a measured form, which is in space group Fm-3m (COD 9015475)."]}, "run_times": {"relaxation_and_ground_state": ["The learned potential PET-OMat, first guess at the structure, which DFT may not use (8 atoms): 11 s on 4 vCPUs (AMD EPYC).", "r²SCAN single point, 21 runs (8 atoms): from 9 s (384 k-points, light settings) to 33 s (864 k-points, spin-polarised) on 4 vCPUs, summing to 6.0 min.", "r²SCAN single point, 6 runs (16 atoms, spin-polarised): from 11 s (192 k-points, light settings) to 42 s (200 k-points, light settings) on 16 vCPUs (AMD EPYC), summing to 2.2 min.", "r²SCAN relaxation, 3 runs (spin-polarised): from 14 s (8 atoms, 392 k-points, 5 steps) to 24 s (16 atoms, 196 k-points, 6 steps) on 16 vCPUs (AMD EPYC), summing to 54 s.", "r²SCAN single point with band energies (8 atoms, 864 k-points, bands at 233 k-points, spin-polarised): 23 s on 16 vCPUs (AMD EPYC).", "r²SCAN single point with density of states (8 atoms, 216 k-points, 1,728-point k-mesh for the density of states, spin-polarised): 13 s on 16 vCPUs (AMD EPYC).", "r²SCAN+SOC single point with density of states (8 atoms, 216 k-points, 1,728-point k-mesh for the density of states): 29 s on 16 vCPUs (AMD EPYC).", "Together these used 92 vCPU-minutes."]}}